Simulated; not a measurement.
{"formula": "Sn2Se3S", "space_group": "P-1", "property": "electronic permittivity and Born charges", "method": {"name": "HSE06 perturbation theory, with the ions held, on the structure from r²SCAN+rVV10", "program": "dft", "known_error": "In our tests of HSE06 on 19 crystals without moments, the electronic permittivity was typically 2% from the measured one, and at worst 35% too low."}, "notes": ["The indices and the reflectance, at normal incidence, hold well below the gap and above the vibrations, and the polarisability is by Clausius and Mossotti's relation. A single permittivity is a mean over directions, and the single index and the reflectance follow from the mean electronic permittivity. The principal indices are listed lowest first, and the birefringence is their spread.", "Tensors have x along a and y in the plane of a and b, and a Born tensor is that of the atom at its site's listed position, with a row for each direction of the field. An element's sites are numbered in the structure's order.", "The structure's stability wasn't tested in HSE06.", "The values leave out spin–orbit coupling."], "caution": "Some of these results are doubtful; see the notes after them.", "values": {"electronic_permittivity": 7.48, "refractive_index": 2.73, "principal_refractive_indices": [2.324, 2.914, 2.921], "birefringence": 0.597, "reflectance_below_the_gap": 0.216, "electronic_polarisability_Å3_per_formula_unit": 25.4, "electronic_permittivity_tensor": [[5.75, 0.01, 0.98], [0.01, 8.51, -0.03], [0.98, -0.03, 8.16]], "born_charges_e": [{"site": "Sn1", "mean": 3.97, "tensor": [[1.98, 0.13, 1.03], [0.06, 5.15, -0.05], [1.06, -0.09, 4.77]]}, {"site": "Sn2", "mean": 3.95, "tensor": [[2.12, -0.09, 1.11], [-0.02, 5.03, 0.04], [1.06, 0.07, 4.68]]}, {"site": "Se1", "mean": -1.97, "tensor": [[-1.04, 0.02, -0.53], [0, -2.58, 0.08], [-0.52, 0.07, -2.29]]}, {"site": "Se2", "mean": -1.86, "tensor": [[-0.91, 0.02, -0.54], [0.02, -2.32, 0.02], [-0.56, 0.02, -2.36]]}, {"site": "Se3", "mean": -1.91, "tensor": [[-1.0, -0.02, -0.54], [-0.02, -2.55, -0.07], [-0.53, -0.06, -2.18]]}, {"site": "S", "mean": -2.17, "tensor": [[-1.16, -0.05, -0.52], [-0.04, -2.73, -0.02], [-0.53, -0.02, -2.62]]}]}, "structure": {"cell": {"a": 6.661, "b": 7.566, "c": 7.566, "alpha": 60.01, "beta": 73.25, "gamma": 89.72}, "sites": [["Sn", "2i", 0.0006, 0.0001, 0.2527], ["Sn", "2i", 0.001, 0.502, 0.7486], ["Se", "2i", 0.251, 0.8739, 0.9988], ["Se", "2i", 0.2525, 0.3744, 0.4983], ["Se", "2i", 0.2526, 0.3753, 0.9988], ["S", "2i", 0.2273, 0.8705, 0.5073]], "relaxed_in": "r²SCAN+rVV10", "starting_structure": "a calculated one from the Open Quantum Materials Database"}, "ground_state": {"method": "r²SCAN+rVV10", "program": "dft", "energy_above_hull_meV_per_atom": 10, "magnetic_order": "none"}, "notes_on_the_results": {"notes": ["The DFT code puts the error of ε∞ from its k-points at 0.2, or 2.7% of its mean, which is within the 5% that we allow.", "Light that passes straight through the layers has indices of 2.914 and 2.921, which differ by 0.007.", "Where the gap without exact exchange is narrow or closed, as it is here, HSE06's electronic permittivity can be far off.", "The remaining notes are on the crystal's structure and ground state.", "At its size, the gap in r²SCAN+rVV10 is typically 20 to 40% too narrow, by our tests, and can be under half the real one."]}, "run_times": {"this_property": ["HSE06 single point (12 atoms, 36 k-points): 47 s on 16 vCPUs (Intel Xeon).", "HSE06 DFPT permittivity and Born charges with their ground state (12 atoms, 36 k-points, 6×6×6 k-mesh for the field's response in a reduced basis, 2×2×2 k-mesh for the exact exchange in that response): 39 min on 32 vCPUs (Intel Xeon).", "Together these used 21 vCPU-hours."]}}